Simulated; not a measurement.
{"fragment": "CH3OH", "formula": "CH4O", "covered_by": "(Cp)*, 3 in the cell, or 1.9 a nm²", "abbreviations": {"Cp": "cyclopentadienyl, C5H5"}, "face": "Ir(111)", "about": "Part of a network of reactions for the thermal atomic layer deposition of Ir on itself. The slab was cut from the crystal at rev-vdW-DF2's lattice (a = 3.859 Å), and is 11.1 Å thick, with its lowest 67% of atoms held. In rev-vdW-DF2's tests of this slab with Cl, CO and an adatom, a finer k-mesh than the energies' moved an energy of adsorption by up to 0.02 eV (1.0%), a wider cell (where the site was the same) by 0.05 eV (2.3%), and more held layers by 0.06 eV (2.9%), where the percentages are of those energies' mean size.", "method": "Plane-wave PAW DFT in our DFT code. rev-vdW-DF2 made the structures and vibrations, from starts that learned potentials proposed, and r²SCAN+rVV10, optB88-vdW and RPBE are single points on those structures. optB88-vdW is close kin to rev-vdW-DF2, so their agreement shows little. RPBE has no dispersion, so it binds large fragments too weakly, to the slab and to each other. A star marks what is adsorbed. Energies are electronic, with no zero-point energy unless they say so. PET-MAD ran with D3 dispersion. The slab is Ir150, with its lowest 100 atoms held, in a cell of 1.61 nm² by 30 Å, with a dipole correction. Its k-mesh is 2×2 shifted for structures and 3×3 shifted for energies, which are extrapolated from a Gaussian smearing of 0.2 eV. Each energy had a search for lower electronic states. rev-vdW-DF2's also tested for a magnet, and the other methods have spin only where it found one. In a bond or a structure the slab's atoms are marked (s) and the layer's (l), and z is from the slab's highest atom under the layer alone. Atoms count as bonded within 1.22 times the sum of their covalent radii plus 0.1 Å, and hollows of different stacking aren't told apart. Wavenumbers are with the slab held still, so by the reduced mass the stretch of a bond to one of its atoms is too low, by up to about half where that atom is much the lighter. The layer is held still too, so the stretch of a heavy atom's bond to one of its light atoms can be several times too low. The layer's copies are spectators, and whatever the equation names is added to them. Every structure has that same count, which stay whole on the slab but are arranged anew, and its energy is taken against the layer alone, as its own search arranged it, which needn't be the lowest way. What is added can squeeze the spectators into the rest of a small cell, which can cost more than on a wide face at this coverage. Only a metal atom that is added, bare or in a complex, may bond to spectators, and not if one of its ligands is their like. Any other bond to one counts as another species, and so as another step. Whether such a layer would form, or last at a process's temperature, isn't tested here.", "the_layer_alone_in_rev-vdW-DF2": {"copies_by_their_bonds": {"C to 1 Ir (×5)": 3}}, "known_errors": ["Against 9 binding energies of H, O and small molecules on Ru, Rh and Ir, derived from measurements, the mean absolute error was 0.33 eV (29% of the mean size) in rev-vdW-DF2, 0.49 (43%) in r²SCAN+rVV10, 0.33 (29%) in optB88-vdW and 0.29 (25%) in RPBE. In rev-vdW-DF2, all of them were too strong. RPBE's error is mostly that of NH₃ and two alkanes, which it binds too weakly or not at all. In rev-vdW-DF2, 7 differences between them of over 0.2 eV (0.61 on average) were 25% off, and 100% had the right sign. So rev-vdW-DF2 missed our pass mark (0.2 eV and 25%, with differences under 50% off and 85% right in sign). Trends between faces are barely tested. No measured case had a halogen, a precursor or a large ligand, or was on Mo or a compound.", "That check is of clean faces. Among spectators only two values were checked, water's binding among O on Ru and CO's barrier to burning among O on Rh (with 0.44 of a layer, against the measured 0.5), and the mean absolute error was 0.18 eV (20% of the mean size) in rev-vdW-DF2, 0.33 (37%) in r²SCAN+rVV10, 0.18 (21%) in optB88-vdW and 0.27 (30%) in RPBE. These are too few for a pass.", "A lower arrangement may exist. A fragment that is no step's reactant has seldom had such a start.", "Of 161 random states and tops on covered faces, a search twice as long from another seed found one lower by over 0.1 eV for 29 (18%), by 1.12 eV at most, and only a higher one for 25. It found one for 1 of the 2 that had none.", "In 14 random cases with no spin in the narrower cells, VASP's r²SCAN+rVV10 gave the saddles' heights over their two ends within 0.008 eV of this program's on average (1.0% of their mean size), and 0.04 eV at worst."], "search": "The learned potential PET-MAD relaxed 73 starts, and then 32 changes to the lowest. Another learned potential relaxed the lowest again. DFT relaxed 4 of the proposed structures.", "reaction": "CH3OH(g) → CH3OH*", "its_energy_eV": {"covered": {"rev-vdW-DF2": -0.55, "r²SCAN+rVV10": -0.64, "optB88-vdW": -0.62, "RPBE": -0.02, "range": "0.62 eV, 136% of their mean size (0.09 eV without RPBE)", "signs": "too near zero to tell"}, "clean": {"rev-vdW-DF2": -0.71, "r²SCAN+rVV10": -0.9, "optB88-vdW": -0.73, "RPBE": -0.04}}, "rise_from_the_clean_face_eV": {"rev-vdW-DF2": 0.15, "r²SCAN+rVV10": 0.26, "optB88-vdW": 0.1, "RPBE": 0.02, "range": "0.24 eV, 181% of their mean size (0.16 eV without RPBE)", "signs": "too near zero to tell"}, "in_rev-vdW-DF2": {"bonded": "no bond to the slab", "bonded_on_the_clean_face": "O to 1 Ir", "bonds_to_the_slab_Å": "none, and the nearest contact is 2.58 Å", "own_bonds_Å": {"C1–H2": 1.11, "C1–H3": 1.11, "C1–H4": 1.1, "C1–O5": 1.43, "O5–H6": 0.99}, "bader_charge_e": -0.07, "bader_charges_e": {"C1": 0.5, "H2": 0.01, "H3": -0.01, "H4": 0.01, "O5": -1.08, "H6": 0.52}, "work_function_eV": {"the_layer_alone": 4.04, "with_it": 4.16}, "wavenumbers_cm-1": "51 58 85 109 142 156 415 1008 1062 1130 1335 1409 1433 1449 2860 2914 2996 3318", "to_the_nearest_spectators_Å": ["H3–H(l) 2.39", "O5–H(l) 2.50", "O5–H(l) 2.60"], "structure_Å": "C1 0.00 0.00 3.46; H2 -0.07 0.77 2.66; H3 1.05 -0.04 3.79; H4 -0.63 0.30 4.31; O5 -0.47 -1.27 3.01; H6 -0.16 -1.39 2.07; H(l) 2.62 -1.20 2.40; H(l) -1.31 -3.55 2.43; H(l) -2.76 -0.18 2.47"}, "notes": ["Some of the clean face's values are from a cell of another width.", "CH3OH* is bound differently on the clean face (O to 1 Ir), so the two faces' values are of unlike states."], "run_times": ["a search for a fragment's layers with the learned potential PET-MAD (230 atoms): 4,885 s on 16 vCPUs (AMD EPYC).", "anneals by molecular dynamics, and relaxations with a learned potential, and not DFT (180 atoms): 146 s on one shared H100.", "relaxations with a learned potential, and not DFT, 2 runs (180 to 186 atoms): 1 s each on one shared H100.", "rev-vdW-DF2 relaxation of a slab in our DFT code, 8 runs (180 to 186 atoms): 257 to 872 s each on 16 vCPUs (AMD EPYC, Intel Xeon).", "a run of our DFT code that needed more memory, 2 runs (180 to 186 atoms): 338 to 394 s each on 16 vCPUs (AMD EPYC).", "rev-vdW-DF2 single point on a slab in our DFT code, with a search for lower electronic states, 2 runs (180 to 186 atoms): 803 to 884 s each on 32 vCPUs (AMD EPYC).", "a search for a fragment's poses with the learned potential PET-MAD (156 atoms): 362 s on 16 vCPUs (AMD EPYC).", "a search for a fragment's poses among spectators with the learned potential PET-MAD (186 atoms): 1,170 s on 16 vCPUs (Intel Xeon).", "r²SCAN+rVV10 single point on a slab in our DFT code, with a search for lower electronic states, 2 runs (180 to 186 atoms): 571 to 746 s each on 16 vCPUs (AMD EPYC).", "optB88-vdW single point on a slab in our DFT code, with a search for lower electronic states, 2 runs (180 to 186 atoms): 331 to 336 s each on 16 vCPUs (AMD EPYC, Intel Xeon).", "RPBE single point on a slab in our DFT code, with a search for lower electronic states, 2 runs (180 to 186 atoms): 205 to 235 s each on 16 vCPUs (AMD EPYC).", "rev-vdW-DF2 single point on a slab in our DFT code, with a search for lower electronic states (180 atoms): 118 s on 16 vCPUs (AMD EPYC).", "rev-vdW-DF2 force constants of an adsorbate by finite differences in our DFT code (186 atoms): 7,211 s on 16 vCPUs (Intel Xeon)."]}